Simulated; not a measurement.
{"formula": "CaYPd", "space_group": "C2/m", "property": "magnetic ground state among collinear orders", "method": {"name": "r²SCAN", "program": "dft", "known_error": "On metals with no moment on V to Ni or in an f shell in our tests, it told rightly whether a magnet has a net moment or is an antiferromagnet in 4 of 7, gave moments to 7 of 18 that have no magnetic order, and made weak magnets' moments several times too large. Its competing phases and elements may have used any of our builds. Put on one zero, their energies agreed within 0.13 meV per atom in nine of ten, but about one magnetic run in fifty ended in another state."}, "notes": ["The moments are spins alone, and a site's is that within a sphere whose radius is about 0.4 of its atom's shortest bond.", "This is the lowest state found from seven collinear starts."], "caution": "Some of these results are doubtful; see the notes after them.", "values": {"magnetic_order": "ferromagnetic", "kind_of_order_is_decided_in_this_method": false, "net_moment_μB_per_formula_unit": 0.11, "magnetisation_T": 0.015, "site_moments_μB": {"Y": 0.03}, "spin_polarisation_at_fermi_level_percent": -3}, "structure": {"cell": {"a": 7.25, "b": 8.432, "c": 5.921, "beta": 100.5}, "sites": [["Ca", "4i", 0.2301, 0, 0.4371], ["Y", "4g", 0, 0.2933, 0], ["Pd", "4i", 0.1797, 0, 0.9201]], "relaxed_in": "r²SCAN", "starting_structure": "a calculated one from the Alexandria database"}, "ground_state": {"method": "r²SCAN", "program": "dft", "energy_above_hull_meV_per_atom": 83}, "notes_on_the_results": {"notes": ["Its moments are too faint for the states to be ranked, so the kind of order isn't decided.", "The polarisation is averaged over about 0.1 eV, and is negative since it favours the minority spin.", "DFT often gives a metal weak moments that the real one lacks, so this one's may not be real."]}}